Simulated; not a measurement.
{"formula": "Na4Mn3CrSe8", "space_group": "R-3m", "property": "Bader charges", "method": {"name": "r²SCAN, with Bader's analysis of the density", "program": "our DFT code", "known_error": "In our tests on over 100 crystals, our DFT code's and VASP's mean charges of an element differed by 0.01 e in the median, and by about 0.3 e at most, in perchlorates, where our DFT code's match a calculation with all the electrons."}, "notes": ["A Bader charge is not an oxidation state: in a salt it's usually smaller, and in an alloy it also counts how the atoms share the space.", "Our own script averages the atoms' charges, and gives any maximum of the density on a bond between two like atoms of a non-metal or metalloid to those atoms.", "Electrons between the atoms, as in an electride, count as an atom's unless the density has a maximum there.", "The remaining notes are on the crystal's structure and ground state.", "Without a U, r²SCAN can turn an insulating sulfide or selenide with moments into a metal, as r²SCAN did GaV₄S₈ in our tests, though most such metals had no gap in HSE06 either.", "r²SCAN can give a metal moments that are too large, or that the real one lacks, and can choose the wrong order."], "structure": {"cell": {"a": 7.57, "c": 20.543}, "sites": [["Na", "3a", 0, 0, 0], ["Na", "9e", 0.5, 0, 0], ["Mn", "9d", 0.5, 0, 0.5], ["Cr", "3b", 0, 0, 0.5], ["Se", "6c", 0, 0, 0.2359], ["Se", "18h", 0.1639, 0.8361, 0.5683]], "relaxed_in": "r²SCAN", "starting_structure": "a calculated one from the Alexandria database"}, "values": {"mean_charges_e": {"Na": 0.85, "Mn": 1.22, "Cr": 1.31, "Se": -1.05}, "mean_basin_volumes_Å3": {"Na": 9.5, "Mn": 11.4, "Cr": 10.8, "Se": 32.1}}, "ground_state": {"method": "r²SCAN", "program": "our DFT code", "energy_above_hull_meV_per_atom": 2, "magnetic_order": "ferromagnetic"}, "run_times": {"this_property": ["Our DFT code, r²SCAN single point with Bader charges (16 atoms, 784 k-points, spin-polarised): 2.2 min on 16 vCPUs (Intel Xeon)."]}}